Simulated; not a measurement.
{"formula": "FeRh2Pd", "space_group": "R-3m", "property": "band gap", "method": {"name": "HSE06, without phonons or spin–orbit coupling", "program": "dft", "known_error": "In our tests HSE06 closed several narrow gaps, of up to 0.3 eV, and an optical one of 0.75 eV. A zero can also be false where the real crystal has a lower symmetry."}, "notes": ["The remaining notes are on the crystal's structure and ground state.", "r²SCAN puts the magnetic metals Cr, Fe and Co too low in energy beside many of their compounds, so one that has been made can seem unstable, most of all where that element is among its competing phases.", "r²SCAN can give a metal moments that are too large, or that the real one lacks, and can choose the wrong order."], "values": {"band_gap_eV": 0.0}, "structure": {"cell": {"a": 2.721, "c": 25.948}, "sites": [["Fe", "3a", 0, 0, 0], ["Rh", "6c", 0, 0, 0.2557], ["Pd", "3b", 0, 0, 0.5]], "relaxed_in": "r²SCAN", "starting_structure": "a calculated one from the Alexandria database"}, "ground_state": {"method": "r²SCAN", "program": "dft", "energy_above_hull_meV_per_atom": 111, "band_gap_eV": 0.0, "magnetic_order": "ferromagnetic"}, "notes_on_the_results": {"notes": ["Neither spin has a gap at the Fermi level in HSE06."]}, "run_times": {"this_property": ["HSE06 single point with band energies (4 atoms, 432 k-points, bands at 7 k-points, spin-polarised): 27 s on 16 vCPUs (AMD EPYC).", "HSE06 single point (4 atoms, 432 k-points, spin-polarised): 14 s on 16 vCPUs (AMD EPYC).", "Together these used 11 vCPU-minutes."]}}